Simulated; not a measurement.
{"formula": "La3AlCrS7", "space_group": "P6_3", "property": "Bader charges", "method": {"name": "r²SCAN, with Bader's analysis of the density", "program": "our DFT code", "known_error": "In our tests on over 100 crystals, our DFT code's and VASP's mean charges of an element differed by 0.01 e in the median, and by about 0.3 e at most, in perchlorates, where our DFT code's match a calculation with all the electrons."}, "notes": ["Sites are numbered by element in the order of the structure's list, and are given only where an element's atoms differ by 0.05 e or more.", "A Bader charge is not an oxidation state: in a salt it's usually smaller, and in an alloy it also counts how the atoms share the space.", "Our own script averages the atoms' charges, and gives any maximum of the density on a bond between two like atoms of a non-metal or metalloid to those atoms.", "The remaining notes are on the crystal's structure and ground state.", "r²SCAN can choose the wrong magnetic order, or give one to a crystal that really has none."], "caution": "The crystal's structure or ground state is in some doubt; see the notes after the results.", "structure": {"cell": {"a": 10.247, "c": 6.041}, "sites": [["La", "6c", 0.1373, 0.374, 0], ["Al", "2b", "1/3", "2/3", 0.42], ["Cr", "2a", 0, 0, 0.2877], ["S", "2b", "1/3", "2/3", 0.786], ["S", "6c", 0.0844, 0.2276, 0.5384], ["S", "6c", 0.103, 0.5847, 0.2751]], "relaxed_in": "r²SCAN", "starting_structure": "a calculated one from the Materials Project"}, "values": {"mean_charges_e": {"La": 1.95, "Al": 2.35, "Cr": 1.19, "S": -1.34}, "charges_of_unlike_sites_e": {"S1": -1.42, "S2": -1.26, "S3": -1.4}, "mean_basin_volumes_Å3": {"La": 20.9, "Al": 4.9, "Cr": 10.7, "S": 28.0}}, "ground_state": {"method": "r²SCAN", "program": "our DFT code", "energy_above_hull_meV_per_atom": 0, "magnetic_order": "antiferromagnetic"}, "notes_on_the_results": {"notes": ["The remaining notes are on the crystal's structure and ground state.", "In its magnetic order, a distortion shifts atoms by up to 0.01 Å, which is averaged out in the structure that is given.", "Without a U, the gap in r²SCAN of a compound with moments on an open d shell can be several times too narrow."]}, "run_times": {"this_property": ["Our DFT code, r²SCAN single point with Bader charges (48 atoms, 144 k-points, spin-polarised): 3.6 min on 16 vCPUs (AMD EPYC)."]}}